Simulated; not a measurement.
{"formula": "C15H12AgN3O3S", "space_group": "P-1", "property": "relaxed structure and formation energy", "method": {"name": "r²SCAN+rVV10", "program": "dft", "known_error": "On molecular and organic crystals with hydrogen in our tests, none with a Hubbard U, it put 14 formation energies 0.1 eV per atom below their measured enthalpies, and made volumes 5% too small, on average. Its competing phases and elements may have used any of our builds. Put on one zero, their energies agreed within 0.13 meV per atom in nine of ten, but about one magnetic run in fifty ended in another state."}, "notes": ["The hull is built from a list of measured and predicted phases of these elements, in the same method. Most of those were relaxed by a learned potential and then loosely by DFT, which in a few left the potential's cell as it was.", "In our tests the cohesive energies of 22 transition metals missed by 0.4 eV per atom on average, and a compound carries its elements' errors in proportion.", "The formation energy leaves out zero-point energy, which matters with so much hydrogen.", "The cohesive energy is relative to free atoms, and not to free molecules.", "An organic compound can lie far above the hull and still keep, since its bonds change only over high barriers.", "The groups are judged by their atoms' distances, and leave out bonds to metals.", "A label such as C1 counts that element's sites, in the structure's order.", "The formation energy is relative to fcc Ag, graphite, O₂ molecules, N₂ molecules, H₂ molecules and orthorhombic S₈.", "Our list of phases has no other structure of this formula, so none was compared.", "r²SCAN+rVV10 puts Cu's and Ag's filled d levels too high, so such a compound's gap is typically 0.6 to 1.1 eV too narrow, and can close."], "structure": {"cell": {"a": 9.659, "b": 9.411, "c": 10.021, "alpha": 115.45, "beta": 112.41, "gamma": 98.56}, "sites": [["Ag", "2i", 0.1389, 0.1718, 0.2677], ["C", "2i", 0.0324, 0.5916, 0.7895], ["C", "2i", 0.1166, 0.4852, 0.7704], ["C", "2i", 0.1291, 0.7108, 0.6696], ["C", "2i", 0.2125, 0.4924, 0.6962], ["C", "2i", 0.22, 0.6111, 0.6478], ["C", "2i", 0.2299, 0.7614, 0.2791], ["C", "2i", 0.2616, 0.8844, 0.4367], ["C", "2i", 0.3247, 0.662, 0.2655], ["C", "2i", 0.3374, 0.0188, 0.1347], ["C", "2i", 0.3952, 0.9175, 0.5852], ["C", "2i", 0.4293, 0.0409, 0.7492], ["C", "2i", 0.4381, 0.9294, 0.1106], ["C", "2i", 0.4544, 0.4284, 0.6178], ["C", "2i", 0.4552, 0.6883, 0.4073], ["C", "2i", 0.4984, 0.8242, 0.5714], ["O", "2i", 0.0537, 0.1433, 0.9606], ["O", "2i", 0.0778, 0.0543, 0.7342], ["O", "2i", 0.2698, 0.2756, 0.9757], ["N", "2i", 0.036, 0.7026, 0.7388], ["N", "2i", 0.1352, 0.1587, 0.8903], ["N", "2i", 0.3657, 0.1369, 0.2863], ["H", "2i", 0.0423, 0.4098, 0.1529], ["H", "2i", 0.1087, 0.3965, 0.8114], ["H", "2i", 0.1293, 0.8013, 0.63], ["H", "2i", 0.1306, 0.7399, 0.1649], ["H", "2i", 0.1853, 0.9575, 0.4494], ["H", "2i", 0.2272, 0.9911, 0.0262], ["H", "2i", 0.2916, 0.6244, 0.5901], ["H", "2i", 0.2952, 0.5596, 0.1412], ["H", "2i", 0.3496, 0.1092, 0.7625], ["H", "2i", 0.3915, 0.432, 0.5035], ["H", "2i", 0.4087, 0.8368, -0.0173], ["H", "2i", 0.4629, 0.4443, 0.2727], ["S", "2i", 0.3073, 0.3478, 0.6651]], "relaxed_in": "r²SCAN+rVV10", "before_relaxation": {"source": "a measured one from the Crystallography Open Database", "space_group": "P-1", "cell": {"a": 9.733, "b": 9.753, "c": 10.233, "alpha": 116.61, "beta": 112.35, "gamma": 96.98}, "sites": [["Ag", "2i", 0.1358, 0.1709, 0.2676], ["C", "2i", 0.0323, 0.5888, 0.7839], ["C", "2i", 0.1155, 0.485, 0.7622], ["C", "2i", 0.132, 0.7069, 0.6765], ["C", "2i", 0.2116, 0.4925, 0.6927], ["C", "2i", 0.2209, 0.6082, 0.6515], ["C", "2i", 0.2322, 0.7606, 0.285], ["C", "2i", 0.2641, 0.8827, 0.438], ["C", "2i", 0.3276, 0.6644, 0.2708], ["C", "2i", 0.3424, 0.0236, 0.1438], ["C", "2i", 0.3955, 0.9158, 0.5835], ["C", "2i", 0.4292, 0.0385, 0.7432], ["C", "2i", 0.4418, 0.9325, 0.1203], ["C", "2i", 0.4526, 0.4253, 0.6169], ["C", "2i", 0.4559, 0.6896, 0.4083], ["C", "2i", 0.4969, 0.822, 0.568], ["O", "2i", 0.0465, 0.1293, 0.9522], ["O", "2i", 0.0812, 0.0573, 0.743], ["O", "2i", 0.243, 0.2791, 0.9697], ["N", "2i", 0.0366, 0.6982, 0.7392], ["N", "2i", 0.1244, 0.1572, 0.8891], ["N", "2i", 0.369, 0.1399, 0.2909], ["H", "2i", 0.0304, 0.4169, 0.1679], ["H", "2i", 0.1078, 0.4098, 0.7938], ["H", "2i", 0.1391, 0.7844, 0.6478], ["H", "2i", 0.1466, 0.7407, 0.189], ["H", "2i", 0.1989, 0.9447, 0.4469], ["H", "2i", 0.2523, 0.9999, 0.0492], ["H", "2i", 0.2863, 0.6196, 0.6075], ["H", "2i", 0.3032, 0.5807, 0.1647], ["H", "2i", 0.3635, 0.0995, 0.7556], ["H", "2i", 0.4021, 0.43, 0.5177], ["H", "2i", 0.4192, 0.8537, 0.013], ["H", "2i", 0.4766, 0.4651, 0.2885], ["S", "2i", 0.3043, 0.347, 0.656]]}}, "values": {"formation_energy_eV_per_atom": -0.039, "energy_above_hull_meV_per_atom": 347, "cohesive_energy_eV_per_atom": 4.98, "band_gap_eV": 2.32, "gap_is_direct": false, "least_direct_gap_eV": 2.35, "density_g_per_cm3": 1.99, "volume_Å3_per_atom": 10.07, "magnetic_order": "none", "covalent_groups_of_non_metals_per_formula_unit": {"C15H12N2S": 1, "NO3": 1}, "dimensions_of_bonding": 0, "is_polar": false, "nearest_neighbours_Å": {"C–H": 1.08, "O–N": 1.24, "C–N": 1.33, "C–C": 1.37, "C–S": 1.74, "Ag–N": 2.2}, "neighbours": {"Ag": "2 N at 2.20 and 2.21 Å (158° apart), 3 O (1 at 2.60 and 2 at 2.74 Å) and 1 S at 3.14 Å [1 more N at 3.05 Å]", "C1, C3 and C9": "1 H at 1.08 Å, 1 N at 1.33 to 1.34 Å and 1 C at 1.38 to 1.40 Å (N–C–C 123 to 124°)", "C2, C5, C6, C7, C8, C11 and C12": "1 H at 1.08 to 1.09 Å and 2 C at 1.37 to 1.41 Å (C–C–C 119 to 122°)", "C4": "2 C at 1.40 Å (118° apart) and 1 S at 1.74 Å", "C10 and C14": "3 C at 1.38 to 1.50 Å", "C13": "2 H at 1.09 Å (111° apart), 1 C at 1.50 Å and 1 S at 1.82 Å (C–C–S 107°)", "C15": "1 N at 1.37 Å and 2 C at 1.42 and 1.43 Å", "O1": "1 N at 1.27 Å and 2 Ag at 2.60 and 2.74 Å", "O2": "1 N at 1.26 Å and 1 Ag at 2.74 Å (N–O–Ag 92°)", "O3": "1 N at 1.24 Å", "N1 and N3": "2 C at 1.33 to 1.37 Å (118 to 119° apart) and 1 Ag at 2.20 to 2.21 Å", "N2": "3 O (1 at 1.24, 1 at 1.26 and 1 at 1.27 Å)", "H1, H2, H3, H4, H5, H6, H7, H8, H9, H10, H11 and H12": "1 C at 1.08 to 1.09 Å", "S": "2 C at 1.74 and 1.82 Å (104° apart) and 1 Ag at 3.14 Å"}, "shortest_distances_of_other_pairs_Å": {"Ag–C": 2.94}, "lowest_mixture_of_other_formulas": [{"formula": "C", "share_of_atoms": 0.4}, {"formula": "(NH4)2CO3·H2O", "space_group": "Pnma", "share_of_atoms": 0.243, "formation_energy_eV_per_atom": -0.855, "structure_is_from": "OQMD"}, {"formula": "(NH4)2S", "space_group": "Fm-3m", "share_of_atoms": 0.157, "formation_energy_eV_per_atom": -0.377, "structure_is_from": "OQMD"}, {"formula": "NH4CH2O2N", "space_group": "Ibam", "share_of_atoms": 0.157, "formation_energy_eV_per_atom": -0.731, "structure_is_from": "the Materials Project"}, {"formula": "Ag2S", "space_group": "P2_1/c", "share_of_atoms": 0.043, "formation_energy_eV_per_atom": -0.107, "structure_is_from": "the Materials Project"}], "energy_above_that_mixture_meV_per_atom": 347}, "measured": ["Measured at an unlisted temperature: a = 9.733 Å, b = 9.753 Å, c = 10.233 Å, α = 116.61°, β = 112.35° and γ = 96.98° (Song et al., Dalton Transactions, 2003; COD 7013499). The relaxed volume is 6.2% smaller. In the measured cell, the relaxed fractional coordinates put every atom within 0.30 Å of its measured place. One N atom's 3 nearest O in the measured crystal lie at a mean of 1.23 Å, and in the relaxed one the same atoms lie at a mean of 1.26 Å. Either the calculation or the measurement may be at fault, since published coordinates are often much less sure than the cell."], "notes_on_the_results": {"notes": ["DFT reaches this structure both by itself and after a learned potential has taken the relaxation's first steps. No distortion of lower symmetry was looked for, except any that an order of spins or orbitals brings, so the crystal may be unstable against one.", "Its volume ends 6% smaller than in the measured structure from which it began. The calculation leaves out thermal and zero-point expansion.", "Through its 3 O and 1 S, Ag shares edges with 1 Ag and 1 N, and a corner with 1 N. Through its 3 O, N2 shares an edge with 1 Ag, and a corner with 1 Ag. That count leaves out C.", "The strongest bonds, judged by their lengths, form separate Ag₂C₃₀O₆N₆H₂₄S₂ groups, and the shortest contact between those is H–H at 2.33 Å. Between atoms other than H it is Ag–O at 2.74 Å.", "No moments survive from a start with parallel spins.", "The band gap is indirect, from the zone-boundary point k = (0, 0.5, 0) to a point near k = (0.42, 0.31, −0.15). At their nearest, the two edges' k-points lie 0.29 Å⁻¹ apart. The least direct gap lies at a point near k = (0.23, 0.4, −0.07). Here k is in the reciprocal axes of the conventional cell."]}, "run_times": {"relaxation_and_ground_state": ["The learned potential PET-MAD, first guess at the structure, which DFT may not use (70 atoms): 78 s on 4 vCPUs (AMD EPYC).", "r²SCAN+rVV10 single point, 2 runs (70 atoms, 18 k-points, spin-polarised): 16 to 40 s each on 16 vCPUs.", "r²SCAN+rVV10 relaxation, 5 runs (70 atoms): from 21 s (12 k-points, 7 steps) to 44 s (8 k-points, 12 steps) on 16 vCPUs, summing to 2.7 min.", "r²SCAN+rVV10 single point with band energies, 3 runs (70 atoms, 3×3×3 k-mesh): from 16 s (bands at 30 k-points) to 57 s (bands at 68 k-points) on 16 vCPUs, summing to 90 s.", "Together these used 87 vCPU-minutes."]}}